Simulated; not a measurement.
{"material": "amorphous SiO₂/largely crystalline HfO₂ with an oxide layer of 75% Nb and 25% Ca", "family": "dipole layers between amorphous silica and largely crystalline hafnia", "design": {"dopant": "Ca", "codopant": "Nb", "share": 75}, "added_cations_1e14_per_cm2": {"Ca": 1.81, "Nb": 5.44}, "method": "Learned potentials made this structure. NEP89 quenched the two films, and PET-MAD relaxed them, and then, with every mass set to 25 u, melted the middle of the stack at 5000 K, held it at 3200 K for 4.5 ps, cooled it to 1400 K in 9 ps and then to 100 K, and relaxed it. r²SCAN at 500 eV (PAW, Γ point, dipole correction) then relaxed it for up to 12 steps, towards 0.12 eV/Å. Atoms tagged 0 stayed where the potentials put them, and those tagged 2 moved as one body. The undoped stacks' and crystalline oxides' values were calculated beforehand in the DFT code, with the same PAW files. A threshold shift is the vacuum step of a blank, which is the same stack with a layer of HfO₂, less this stack's.", "check_against_measurements": "This method missed its check: for six elements, differences between mean shifts were 0.32 V off, where 0.25 was allowed and predicting no change gives 0.44. That supports a large change's direction, and not its size. The other quantities are unchecked. No measured shift was compared for Ca. No measured shift was compared for Nb.", "limits": "There is no silicon channel, gate metal or fixed charge, and the layer was put at the interface by hand. The potentials have no explicit long-range electrostatics. PET-MAD's energies favour large dipoles more than r²SCAN's do, so it probably exaggerates differences between layers. The slab's free faces can set its gap. The melt's height is fixed by an assumed volume for each oxide, which the added thickness mostly repeats.", "note": "This is one small glass. Its step scatters from glass to glass by 0.6 to 1.2 V, depending on the layer, so only the mean of many is a prediction. A state's shares are as the DFT code divides it among the atoms, and another division would give other shares.", "zero_of_the_shifts": "The blank only adds HfO₂ to HfO₂, which should shift nothing, yet its vacuum step lies 0.26 ± 0.05 V from that of the stack with no layer, for an unknown cause. So the zero of these shifts is unsure by about that much, and those from the blank were mostly more negative than the measured ones.", "threshold_shift_of_all_cells_V": {"mean": -0.289, "standard_error": 0.073, "cells": 126, "mean_from_the_stack_with_no_layer": -0.029}, "r2SCAN": {"vacuum_step_hafnia_less_silica_eV": -0.996, "slab_gap_eV": 3.265, "highest_filled_state_shares": {"Si": 0.0, "O": 0.95, "Hf": 0.04, "Ca": 0.0, "Nb": 0.0}, "lowest_empty_state_shares": {"Si": 0.01, "O": 0.32, "Hf": 0.02, "Ca": 0.01, "Nb": 0.65}, "threshold_shift_V": -0.245, "largest_force_left_eV_per_angstrom": 0.344, "dopants": {"Ca": {"effective_coordination_number": 4.79, "oxygen_bond_angstrom": 2.354, "share_of_its_oxygens_on_Si": 0.44, "share_of_its_oxygens_on_Hf": 0.56}, "Nb": {"effective_coordination_number": 4.89, "oxygen_bond_angstrom": 1.935, "share_of_its_oxygens_on_Si": 0.32, "share_of_its_oxygens_on_Hf": 0.64}}, "Si_O_Si_bridges": 43, "oxygens_on_one_Si": 11, "O_O_bonds": 0}, "structure_from_the_learned_potentials": {"cell_angstrom": [10.5, 10.5, 30.0], "elements": "Si Si O O O O Si Si O Si Si Si O O Si O O O O O Si Si Si O Si Si O O Si Si O Si O O O O O Si Si O O O O O O O O O O O Si O Si O O O Si O O O Si O O O O O O O O Si Si O O O O O Hf Hf Hf O O O Hf O O O O O Hf O Hf O Hf O O O O Hf O O Hf O Hf Hf Hf O O Hf Hf O Hf O O O O O Hf O O O O O Hf Hf Hf O Hf O Hf O O O O O O Hf O O O O O Hf O Hf O O Ca O O Nb O Nb O O O O Nb O O O O Ca Nb O O O Nb Nb O", "tags": "1110111010001000001010101001111100010000111001100100101001011110011001011121111112121222212121211222122211121122221211122121211222111122222211211111111111111111111111111", "positions_angstrom": [[3.814, 7.429, 12.182], [8.027, 1.156, 9.404], [2.45, 5.821, 9.781], [2.651, 1.291, 7.423], [5.572, 3.292, 16.463], [7.539, 6.881, 12.635], [6.382, 5.737, 12.763], [8.625, 1.405, 6.314], [10.008, 6.998, 11.559], [2.862, 2.906, 7.354], [1.826, 6.92, 8.707], [10.411, 3.842, 6.264], [0.324, 7.023, 14.033], [6.499, 3.457, 7.587], [7.624, 4.631, 7.631], [4.256, 3.054, 6.432], [7.015, 5.874, 6.807], [8.949, 10.359, 5.891], [4.927, 6.247, 12.113], [7.37, 8.236, 5.766], [9.325, 0.172, 11.934], [3.783, 0.12, 7.461], [3.583, 4.607, 9.971], [3.461, 9.398, 6.43], [8.519, 7.711, 11.659], [7.291, 8.768, 8.972], [8.755, 1.414, 7.957], [6.005, 4.206, 18.808], [0.708, 6.479, 12.555], [6.777, 4.1, 10.2], [5.576, 0.077, 18.632], [1.938, 3.719, 12.359], [2.096, 7.242, 5.561], [6.136, 8.044, 8.082], [7.091, 1.838, 5.828], [0.803, 4.865, 12.426], [9.135, 4.276, 7.177], [0.604, 6.722, 6.048], [6.324, 7.329, 6.618], [3.176, 3.6, 8.812], [2.188, 9.326, 14.368], [8.727, 9.201, 12.228], [7.212, 2.482, 10.009], [7.843, 4.937, 9.195], [9.776, 2.42, 5.682], [7.687, 7.894, 10.27], [1.596, 8.329, 9.474], [1.421, 3.504, 6.847], [3.222, 7.095, 7.883], [5.373, 2.797, 13.87], [3.409, 7.758, 6.405], [8.639, 8.682, 8.013], [4.66, 4.308, 17.422], [4.869, 7.239, 5.896], [5.227, 4.593, 9.847], [10.0, 7.893, 5.783], [8.78, 8.806, 6.364], [3.828, 8.468, 10.951], [7.026, 10.352, 9.22], [6.902, 4.512, 11.78], [1.694, 0.816, 12.04], [1.306, 2.362, 11.773], [2.075, 0.055, 10.686], [5.224, 0.85, 7.236], [3.758, 9.966, 8.922], [0.33, 0.12, 12.547], [3.226, 4.085, 11.458], [0.204, 5.249, 5.427], [0.657, 6.54, 7.665], [2.8, 9.304, 10.011], [5.748, 2.313, 6.715], [9.235, 0.623, 10.366], [4.758, 9.188, 15.829], [0.972, 2.636, 20.967], [7.793, 2.505, 24.567], [1.221, 7.718, 19.132], [7.307, 4.296, 15.939], [7.565, 2.761, 19.168], [4.473, 7.865, 20.454], [3.361, 9.592, 20.638], [2.226, 9.956, 17.066], [2.543, 6.01, 24.561], [10.135, 7.922, 20.389], [10.234, 2.508, 24.51], [0.864, 1.13, 19.007], [7.795, 6.004, 24.562], [2.536, 9.509, 24.565], [10.188, 7.761, 22.553], [8.939, 7.757, 24.14], [5.975, 7.697, 19.1], [6.352, 9.505, 23.04], [3.045, 0.732, 12.959], [8.94, 0.754, 24.142], [3.61, 3.837, 18.618], [7.465, 4.252, 22.75], [10.208, 9.174, 15.993], [3.325, 1.008, 18.786], [3.686, 0.756, 24.14], [4.938, 0.755, 22.555], [7.468, 0.753, 22.754], [4.716, 4.36, 20.484], [4.939, 7.754, 22.553], [3.686, 7.758, 24.137], [3.689, 4.257, 24.142], [9.8, 0.587, 20.382], [7.621, 9.015, 17.401], [3.709, 8.574, 18.462], [1.103, 6.01, 23.034], [7.308, 9.284, 19.358], [8.661, 9.502, 20.891], [6.353, 6.004, 23.039], [7.466, 7.756, 22.752], [4.938, 4.256, 22.557], [10.19, 0.756, 22.554], [0.789, 9.624, 20.959], [10.235, 6.009, 24.507], [8.926, 10.293, 17.001], [8.4, 7.33, 19.509], [6.081, 2.389, 20.713], [2.216, 7.76, 22.746], [2.218, 0.76, 22.749], [5.941, 9.544, 20.931], [6.352, 2.502, 23.04], [7.218, 1.646, 14.059], [1.1, 9.51, 23.035], [3.582, 6.05, 20.284], [4.66, 0.728, 20.434], [10.23, 9.51, 24.51], [1.103, 2.508, 23.037], [2.541, 2.509, 24.566], [8.383, 4.721, 19.591], [7.686, 5.933, 17.129], [0.398, 6.038, 20.918], [9.002, 2.484, 20.548], [4.977, 9.505, 24.508], [8.94, 4.254, 24.138], [4.983, 2.505, 24.514], [4.985, 6.009, 24.513], [7.788, 9.506, 24.573], [2.217, 4.258, 22.75], [6.12, 5.846, 20.88], [10.162, 4.245, 20.437], [10.189, 4.254, 22.552], [1.781, 9.619, 19.053], [2.266, 6.972, 12.352], [4.328, 8.228, 13.502], [4.514, 6.869, 15.486], [1.02, 4.055, 18.89], [8.138, 3.148, 17.336], [3.952, 2.881, 14.955], [7.915, 0.728, 15.601], [7.055, 6.086, 18.841], [6.161, 5.497, 14.365], [4.992, 5.897, 17.459], [2.257, 7.082, 16.228], [3.89, 1.093, 15.621], [4.104, 10.055, 17.352], [5.733, 0.182, 13.55], [10.085, 9.585, 18.781], [3.505, 2.557, 20.776], [8.073, 3.392, 14.47], [2.337, 6.02, 18.267], [1.135, 8.22, 15.301], [3.477, 4.336, 16.169], [8.176, 0.754, 18.887], [2.502, 3.394, 13.858], [4.128, 10.093, 14.095], [2.118, 2.537, 19.405], [8.44, 1.268, 12.657]]}, "structure_after_r2SCAN": {"cell_angstrom": [10.5, 10.5, 30.0], "elements": "Si Si O O O O Si Si O Si Si Si O O Si O O O O O Si Si Si O Si Si O O Si Si O Si O O O O O Si Si O O O O O O O O O O O Si O Si O O O Si O O O Si O O O O O O O O Si Si O O O O O Hf Hf Hf O O O Hf O O O O O Hf O Hf O Hf O O O O Hf O O Hf O Hf Hf Hf O O Hf Hf O Hf O O O O O Hf O O O O O Hf Hf Hf O Hf O Hf O O O O O O Hf O O O O O Hf O Hf O O Ca O O Nb O Nb O O O O Nb O O O O Ca Nb O O O Nb Nb O", "tags": "1110111010001000001010101001111100010000111001100100101001011110011001011121111112121222212121211222122211121122221211122121211222111122222211211111111111111111111111111", "positions_angstrom": [[3.679, 7.582, 12.273], [7.971, 1.203, 9.401], [2.425, 5.827, 9.777], [2.651, 1.291, 7.423], [4.854, 3.494, 16.922], [7.462, 6.93, 12.676], [6.234, 5.855, 12.79], [8.625, 1.405, 6.314], [9.923, 7.018, 11.53], [2.862, 2.906, 7.354], [1.826, 6.92, 8.707], [10.411, 3.842, 6.264], [0.155, 6.964, 14.005], [6.499, 3.457, 7.587], [7.624, 4.631, 7.631], [4.256, 3.054, 6.432], [7.015, 5.874, 6.807], [8.949, 10.359, 5.891], [4.835, 6.458, 12.113], [7.37, 8.236, 5.766], [9.14, 0.264, 12.011], [3.783, 0.12, 7.461], [3.579, 4.642, 9.948], [3.461, 9.398, 6.43], [8.444, 7.742, 11.68], [7.291, 8.768, 8.972], [8.755, 1.414, 7.957], [5.06, 4.46, 19.131], [0.617, 6.497, 12.525], [6.733, 4.162, 10.208], [4.64, 0.353, 18.858], [1.952, 3.77, 12.32], [2.096, 7.242, 5.561], [6.136, 8.044, 8.082], [7.091, 1.838, 5.828], [0.796, 4.898, 12.357], [9.135, 4.276, 7.177], [0.604, 6.722, 6.048], [6.324, 7.329, 6.618], [3.176, 3.6, 8.812], [1.722, 9.441, 14.648], [8.664, 9.234, 12.241], [7.137, 2.53, 9.999], [7.843, 4.937, 9.195], [9.776, 2.42, 5.682], [7.637, 7.901, 10.28], [1.598, 8.341, 9.451], [1.421, 3.504, 6.847], [3.222, 7.095, 7.883], [5.313, 2.949, 14.591], [3.409, 7.758, 6.405], [8.639, 8.682, 8.013], [3.845, 4.54, 17.748], [4.869, 7.239, 5.896], [5.212, 4.688, 9.79], [10.0, 7.893, 5.783], [8.78, 8.806, 6.364], [3.727, 8.64, 11.065], [7.026, 10.352, 9.22], [6.751, 4.606, 11.798], [1.547, 0.86, 12.011], [1.313, 2.426, 11.72], [1.913, 0.098, 10.646], [5.224, 0.85, 7.236], [3.758, 9.966, 8.922], [0.156, 0.293, 12.587], [3.263, 4.129, 11.448], [0.204, 5.249, 5.427], [0.657, 6.54, 7.665], [2.736, 9.377, 10.015], [5.748, 2.313, 6.715], [9.121, 0.751, 10.458], [3.979, 9.312, 16.177], [-0.033, 2.917, 21.235], [6.745, 2.794, 24.836], [0.31, 7.97, 19.427], [6.648, 4.344, 16.032], [6.624, 2.97, 19.372], [3.582, 8.103, 20.697], [2.427, 9.857, 20.933], [1.322, 10.256, 17.349], [1.495, 6.298, 24.829], [9.166, 8.167, 20.642], [9.186, 2.796, 24.779], [-0.05, 1.36, 19.331], [6.747, 6.292, 24.831], [1.488, 9.797, 24.833], [9.14, 8.049, 22.822], [7.891, 8.045, 24.408], [5.067, 7.965, 19.324], [5.304, 9.793, 23.308], [2.823, 0.64, 13.007], [7.892, 1.042, 24.411], [2.667, 4.119, 18.845], [6.418, 4.54, 23.019], [9.5, 8.747, 16.155], [2.416, 1.302, 19.043], [2.638, 1.045, 24.409], [3.89, 1.044, 22.824], [6.42, 1.041, 23.022], [3.737, 4.656, 20.76], [3.891, 8.043, 22.822], [2.638, 8.046, 24.406], [2.641, 4.546, 24.41], [8.822, 0.866, 20.633], [6.756, 9.22, 17.573], [2.784, 8.851, 18.759], [0.055, 6.298, 23.302], [6.361, 9.594, 19.527], [7.714, 9.728, 21.076], [5.305, 6.292, 23.307], [6.419, 8.045, 23.02], [3.89, 4.544, 22.826], [9.142, 1.045, 22.823], [-0.194, 9.887, 21.218], [9.187, 6.297, 24.776], [8.399, 10.046, 17.163], [7.5, 7.566, 19.638], [5.082, 2.652, 20.982], [1.168, 8.049, 23.014], [1.17, 1.048, 23.017], [5.0, 9.832, 21.17], [5.304, 2.791, 23.309], [7.091, 1.717, 14.331], [0.052, 9.798, 23.303], [2.603, 6.324, 20.526], [3.716, 1.003, 20.698], [9.183, 9.798, 24.778], [0.055, 2.797, 23.305], [1.493, 2.797, 24.834], [7.408, 4.989, 19.817], [6.709, 6.065, 17.262], [-0.605, 6.302, 21.19], [8.016, 2.761, 20.793], [3.929, 9.793, 24.776], [7.892, 4.542, 24.406], [3.935, 2.793, 24.782], [3.937, 6.297, 24.782], [6.74, 9.794, 24.841], [1.169, 4.547, 23.019], [5.092, 6.186, 21.152], [9.173, 4.512, 20.691], [9.141, 4.543, 22.82], [0.906, 9.86, 19.39], [2.14, 7.072, 12.352], [4.026, 8.343, 13.681], [3.998, 7.052, 15.762], [0.063, 4.328, 19.159], [7.362, 3.39, 17.617], [3.593, 3.014, 15.292], [7.905, 0.878, 15.827], [6.133, 6.331, 18.992], [5.894, 5.622, 14.37], [4.122, 6.144, 17.778], [1.694, 7.195, 16.426], [3.253, 1.242, 15.845], [3.175, 10.312, 17.603], [5.387, 0.35, 14.139], [9.216, 9.81, 18.997], [2.498, 2.857, 21.053], [7.843, 3.486, 14.8], [1.406, 6.27, 18.543], [0.622, 8.211, 15.372], [2.835, 4.462, 16.326], [7.242, 0.987, 19.177], [2.502, 3.475, 13.824], [3.743, 10.166, 14.377], [1.156, 2.81, 19.679], [8.148, 1.237, 12.792]]}, "run_times": ["melt and quench of 2 cells with the learned potential PET-MAD, 64 runs (169 atoms): 3,051 to 6,367 s each on 4 vCPUs (AMD EPYC).", "r²SCAN relaxation, 128 runs (169 atoms): 98 to 828 s each on 16 vCPUs (AMD EPYC, Intel Xeon).", "HSE06 single point, 3 runs (169 atoms): 492 to 898 s each on 16 vCPUs (AMD EPYC, Intel Xeon)."]}